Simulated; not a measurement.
{"formula": "NaPb2NpBr8", "space_group": "P2/m", "property": "orbital make-up of the electronic states", "method": {"name": "r²SCAN+U (U = 1 eV on Np), with Löwdin's projections of the states", "program": "dft", "known_error": "We haven't tested it with a U on an f shell, and without a U another choice of orbitals often changes a share by 10 to 60% of itself, and typically moves a centre by 0.1 eV, or by 0.3 for an early metal's d and 0.7 for a metal's p."}, "notes": ["The DFT code projects the states on free atoms' orbitals, made orthogonal by Löwdin's method, and our own script averages over energy, so counts and shares are approximate.", "A shell's centre is the mean energy of the middle 80% of its filled states, over all its element's atoms, and its marks are the means around their 10% and 90% points. Its count includes its share of the bonds, so a formally empty shell has one too.", "Energies are from the valence-band top, and states are counted down to −12 eV, or −17 for Pb 6s, Pb 6p, Np 6d and Br 4p. A shell may have gaps between its marks, so its centre is a mean and needn't be a level. Weight in a distant band can pull a mark far out, and the centre too.", "The U lowers the filled states of the shell that it acts on and raises the empty ones, so these figures depend on its size.", "In reality the 5f states of Np are much changed by spin–orbit coupling and by correlation, which are left out, so their figures are only a rough guide.", "The shares of the highest filled and the lowest empty state are means over any states that are degenerate with them. Those within 0.3 eV can differ, since a flatter band nearby can outweigh that state.", "The rest of the states lies in shells that aren't named, such as most elements' outer s, or in no orbital, as between the atoms. Most metals' empty p shells aren't projected on, so their neighbours' counts and shares take in part of that weight.", "The d shell of Np is wide enough to take in part of the neighbours' states, so its weight in the filled states can be too high.", "These states are calculated without spin–orbit coupling, which would split Br 4p and Pb 6p.", "The remaining notes are on the crystal's structure and ground state.", "The ground state's moments on neptunium are the spins alone, without the orbital moments that spin–orbit coupling brings. The real moments on neptunium, and their order, may be quite different, or they may vanish.", "With spin–orbit coupling a gap in r²SCAN+U is usually too narrow, so it needn't be nearer the real one than the gap without.", "r²SCAN+U can choose the wrong magnetic order, or give one to a crystal that really has none."], "caution": "The crystal's structure or ground state is in some doubt; see the notes after the results.", "values": {"filled_shells": {"Pb 6s": {"electrons_per_atom": 2.0, "centre_eV": -7.17, "lower_mark_eV": -8.3, "upper_mark_eV": -1.4}, "Pb 6p": {"electrons_per_atom": 1.3, "centre_eV": null, "lower_mark_eV": null, "upper_mark_eV": -2.3}, "Np 6d": {"electrons_per_atom": 1.7, "centre_eV": null, "lower_mark_eV": null, "upper_mark_eV": -2.0}, "Np 5f": {"electrons_per_atom": 4.2, "centre_eV": -0.42, "lower_mark_eV": -1.9, "upper_mark_eV": -0.1}, "Br 4p": {"electrons_per_atom": 5.4, "centre_eV": -2.32, "lower_mark_eV": -3.5, "upper_mark_eV": -1.4}}, "shares_within_0.3_eV_of_the_valence_band_top_percent": {"Np 5f": 83, "Br 4p": 15, "Pb 6s": 1, "Pb 6p": 1, "the rest": 1}, "shares_within_0.3_eV_of_the_conduction_band_bottom_percent": {"Np 5f": 83, "Pb 6p": 10, "Br 4p": 3, "Np 6d": 2, "the rest": 3}, "shares_of_the_highest_filled_state_percent": {"Np 5f": 72, "Br 4p": 24, "Pb 6s": 3, "the rest": 1}, "shares_of_the_lowest_empty_state_percent": {"Np 5f": 65, "Pb 6p": 26, "Br 4p": 2, "Np 6d": 1, "the rest": 6}, "other_spins_edge_below_the_valence_band_top_eV": 0.82, "other_spins_edge_above_the_conduction_band_bottom_eV": 0.15, "top_and_bottom_have_opposite_spins": false}, "structure": {"cell": {"a": 6.838, "b": 8.895, "c": 7.107, "beta": 90.44}, "sites": [["Na", "1a", 0, 0, 0], ["Pb", "2l", 0.5, 0.2402, 0.5], ["Np", "1b", 0, 0.5, 0], ["Br", "2m", 0.2554, 0, 0.6571], ["Br", "2n", 0.2415, 0.5, 0.6635], ["Br", "4o", 0.2413, 0.2569, 0.1483]], "relaxed_in": "r²SCAN+U (U = 1 eV on Np)", "starting_structure": "a calculated one from the Alexandria database"}, "ground_state": {"method": "r²SCAN+U", "program": "dft", "energy_above_hull_meV_per_atom": 32, "magnetic_order": "ferromagnetic", "kind_of_order_is_decided_in_this_method": false}, "notes_on_the_results": {"notes": ["Part of Pb 6p lies far down, among the s bands, which pull its lower mark down to −14.5 eV, and can pull its centre too, which comes out at −4.35 eV, so neither is given as a value.", "Part of Np 6d lies far down, among the s bands, which pull its lower mark down to −14.6 eV, and can pull its centre too, which comes out at −4.42 eV, so neither is given as a value.", "The remaining notes are on the crystal's structure and ground state.", "The magnetic order is undecided, since the lowest states are too close to rank with confidence.", "The electrons with a U may settle in several states, and this is the lowest that a search found in this cell."]}, "run_times": {"this_property": ["r²SCAN+U single point with density of states (12 atoms, 48 k-points, 448-point k-mesh for the density of states, spin-polarised): 1.9 min on 16 vCPUs (Intel Xeon)."]}}